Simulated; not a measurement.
{"title": "H₂O₂ breaking the Si–Si back bond of (*Si)(*SiH)₂Si(OH), on Si(110), with one H on each top Si atom", "sort": "cleavage of a back bond", "process": "chemical etching, by neutral molecules or atoms in a vacuum, with no ions, light or solvent", "equation": "(*Si)(*SiH)₂Si(OH) + H₂O₂(g) → (*SiH)₂Si(OH)₂ + *Si(OH)", "notation": "A star marks an atom that is bound to the rest of the solid, a dot a dangling bond, and (g) one molecule or atom in the gas.", "surface": "Si(110), with one H on each top Si atom. On the reacting Si atom, OH took the place of H.", "molecules": ["H₂O₂, hydrogen peroxide"], "series": [{"series": "A molecule breaks one of a surface atom's bonds (the proton's relay: none; the surface: Si(110), with one H on each top Si atom; the site: 1; the bond: to *Si (a back bond); the atom's end groups: (OH); the atom's bonds to the solid: 3)", "what_changes": "the etchant", "here": "H₂O₂"}, {"series": "A molecule breaks one of a surface atom's bonds (the etchant: H₂O₂; the proton's relay: none; the surface: Si(110), with one H on each top Si atom; the site: 1; the atom's end groups: (OH); the atom's bonds to the solid: 3; the kind of bond: one to the solid)", "what_changes": "the bond", "here": "to *Si (a back bond)"}, {"series": "A molecule breaks one of a surface atom's bonds (the etchant: H₂O₂; the proton's relay: none; the surface: Si(110), with one H on each top Si atom; the site: 1; the bond: to *Si (a back bond); the atom's bonds to the solid: 3)", "what_changes": "the atom's end groups", "here": "(OH)"}, {"series": "A molecule breaks one of a surface atom's bonds (the etchant: H₂O₂; the proton's relay: none; the atom's end groups: (OH); the atom's bonds to the solid: 3; the kind of bond: one to the solid)", "what_changes": "the surface and its site, and where an atom has unlike bonds the one that breaks", "here": "Si(110), with one H on each top Si atom; site 1; (*Si)(*SiH)₂Si(OH); bond to *Si (a back bond)"}, {"series": "A molecule breaks one of a surface atom's bonds (the etchant: H₂O₂; the proton's relay: none; the surface: Si(110), with one H on each top Si atom; the site: 1; the atom's end groups at first: (OH); the kind of bond: one to the solid; the earlier steps' gas: H₂O)", "what_changes": "the number of earlier steps on that atom, and where an atom has unlike bonds the one that breaks", "here": "0, (*Si)(*SiH)₂Si(OH), bond to *Si (a back bond)"}], "method": {"slab": "The slab was cut from the bulk crystal, with 5 atomic layers and an H-capped back. The lowest layer and its H are held. For this record DFT relaxed all but the 24 held atoms of the slab's 85 (Si₆₀H₂₄O), in a periodic cell of 11.53 by 10.87 Å at 90° (1.25 nm²) that is 25 Å high. The cell's sides and the held atoms' places were set beforehand, with our DFT code, another plane-wave PAW code.", "dft": "Plane-wave PAW DFT in VASP 6.6.1, with a cutoff of 500 eV, a 2×2 mesh of k-points shifted from Γ by 0.5 and 0.5 of a step, Gaussian smearing of 0.01 eV and a dipole correction. Each gas is one molecule in a box, at the same cutoff. The PAW datasets are VASP's H_GW, O_GW_new and Si, whose projectors are applied in real space on slabs. Structures were converged on r²SCAN+rVV10's own forces, to 0.03 eV/Å unless a doubt says otherwise, by our optimiser, in which a learned potential only chooses the next point. Each energy is then a single point from a fresh start, with its total moment held at a whole number. Where a closed shell on a slab had orbitals that polarise easily, or a narrow gap, a start with opposed moments was tried too, and a triplet if that won, if the gap was narrow or, in r²SCAN+rVV10, if one atom had filled and empty levels close together. A molecule with a small gap was tried at other total moments. Other methods began from r²SCAN+rVV10's moments, and on a slab kept an open shell's total. The lowest state is given, and that search can miss a lower one. The values in HSE06-D3(BJ), rev-vdW-DF2 and RPBE are such single points on r²SCAN+rVV10's structures, and not those methods' own minima or saddles. RPBE has no dispersion term, so can put a state that dispersion binds, as it does a large adsorbed molecule, far too high. Short launches in RPBE start each run, seed its spins, and print the charges of r²SCAN+rVV10's orbitals, which they then hold still. Their energies and forces, of which VASP can warn, aren't used. HSE06's exact exchange is on VASP's coarser grid (PRECFOCK = Fast), which by an estimate puts about 1% of such cases off by 0.02 to 0.05 eV, or over 10% of a small value.", "search": "Paths were searched with the potential PET-MAD (PET-MAD-S 1.6, learned from r²SCAN without spin), with D3(BJ) added. From 1 choice of reacting atoms it relaxed 80 poses with the bonds half made, tried to climb from 6 of them to saddles, and drove the bonds from 26 other starts, and found 0 paths. A path, or another reaction altogether, may exist. Beside those counts, a second search from 22 new starts, with another learned potential, offered DFT no further path. Paths that begin after some other reaction were refused. That was so for 1 of the first search's tries, so another reaction may come first. Products with no other broken bond were also sought from every side of the bond. A further try sought open lines along which to lead the etchant to the bond, but none looked promising in PET-MAD, so DFT followed none.", "zero_point_terms": "They are harmonic, from the vibrations of 15 atoms at and around the reacting bonds, with all the others held. DFT's are from central differences of 0.03 Å, which soften the turning of an X–H, so that a free H₂'s or HF's reads up to about 200i cm⁻¹. "}, "known_errors": ["Where 17 saddles from the same search were set against experiments, mostly for small molecules on silicon and metals, r²SCAN+rVV10's energy from the gas was off by 0.38 eV on average (70% of their mean size), and too low in 16. Against seven measured activation energies of eliminations from silanes, halodisilanes and germanes in the gas, r²SCAN+rVV10 with zero-point terms was off by 0.18 eV on average (8%), and missed our mark on the changes between like reactions (0.28 eV off, or about 100% of their mean size). On those molecules ωB97M-V (7%) and CCSD(T) (5%) met our marks. The highest step of one atom's removal didn't predict the measured activation energies of eight whole etches of Si and SiO₂, and missed our mark. Three of those, all by halogens or their atoms, had a stage for which no path to a stable product was found, and the other five were off by 0.8 eV on average (about 80%). These checks, and any counts of repeated searches, are from calculations in our DFT code, another code. The quickest 26 of 28 steps that were searched afresh in both codes had the same sort of outcome, though in one a search found only a part of the path. Their r²SCAN+rVV10 barriers and other energies differed by a mean 0.018 eV (under 2%), and by at most 0.05 eV but for two reaction energies (0.13 and 0.28 eV), whose searches probably found different products. The other 2 weren't compared.", "In a random 44 steps with a whole barrier, a harder search from another seed moved that by a mean 0.04 eV (3%), and lowered no highest saddle by over 0.05 eV, but in two it found only a barrier 0.3 or 0.5 eV (5 or 48%) higher. Of eight with a partial or stray path, it lowered one by 1.05 eV (75% of those barriers' mean). Of 11 with no barrier, it gave a saddle in one. ", "Energies are electronic ones, extrapolated to no smearing, with no zero-point, thermal or entropy terms and no spin–orbit coupling. They hold for this slab and coverage, and the slab's size wasn't varied for this case."], "doubts": ["In this step both of the molecule's halves form new bonds. A step in which one atom is taken and the rest escapes as a radical wasn't searched, and may be easier."], "reacting_bonds": {"mechanism_searched": "The reacting Si atom gains OH, and the Si atom from which it parts gains OH.", "where_the_product's_search_began": "directly", "bonds_to_form": ["Si49–O86", "Si46–O87"], "bonds_to_break": ["O86–O87", "Si49–Si46"]}, "outcome": "No path for this step was found, so the barrier is unknown. The search ended thus: “The search with the potential found no path.” The product is the lowest that a separate search with the potential found, relaxed by DFT.", "values": [{"quantity": "barrier", "definition": "No path was found.", "eV": null}, {"quantity": "reaction energy", "definition": "The energy of the surface after the step less that of the reactants apart. It's negative where the step releases energy.", "eV": {"r²SCAN+rVV10": -4.81, "HSE06-D3(BJ)": -4.55, "rev-vdW-DF2": -4.48, "RPBE": -3.87}, "agreement": "The slab's 3 methods with dispersion agree on the sign, and span 0.33 eV, or 7% of r²SCAN+rVV10's value. RPBE, without dispersion, has the same sign as r²SCAN+rVV10.", "zero_point_term_to_add_eV": {"r²SCAN+rVV10": 0.05}}], "states": {"about": "All of these are r²SCAN+rVV10's, unless a key names another method. An atom's number is its place in the cell, and a bonded neighbour is any atom within about 1.3 times the sum of the covalent radii, which at a saddle can be a mere contact. Energies count from the surface before the step, with any arriving gas far away. Stiff vibrations are the harmonic ones above 1300 cm⁻¹, of the atoms around the reacting bonds alone. A slab's gap and edges are those of the whole thin slab at its k-points, surface states and underside included, so they aren't the material's own. Those points omit Γ, so they can overstate even the slab's gap, and serve only to compare states. Where a molecule has no bound empty level, its LUMO is a state of its box. The dipole is the whole cell's, and is positive where its positive end is on top. Bader's charges are left out where their basins were doubtful, and on a slab with covalent bonds between like atoms, where their signs can mislead. Hirshfeld's are on another scale, and are usually several times smaller. ", "in_order": [{"state": "the surface before the step", "is": "a minimum", "lengths_Å": {"Si49–Si46": 2.36}, "stiff_vibrations_per_cm": [2143, 2147, 3749], "bonded_neighbours_Å": {"Si46": "Si28 2.35, Si37 2.35, Si39 2.35, Si49 2.36", "Si49": "O84 1.66, Si58 2.34, Si56 2.35, Si46 2.36"}, "hirshfeld_charges_e": {"Si46": -0.01, "Si49": 0.17}, "gap_eV": {"r²SCAN+rVV10": 2.07, "HSE06-D3(BJ)": 2.5}, "band_edges_from_the_vacuum_eV": {"r²SCAN+rVV10": {"highest_filled": -5.38, "lowest_empty": -3.31}, "HSE06-D3(BJ)": {"highest_filled": -5.63, "lowest_empty": -3.12}}, "dipole_e_Å": -0.05}, {"state": "the arriving gas", "is": "a molecule of H₂O₂", "lengths_Å": {"O86–O87": 1.45}, "stiff_vibrations_per_cm": [1326, 1430, 3721, 3733], "bonded_neighbours_Å": {"O86": "H88 0.97, O87 1.45", "O87": "H89 0.97, O86 1.45"}, "hirshfeld_charges_e": {"O86": -0.16, "O87": -0.16}, "homo_lumo_gap_eV": {"r²SCAN+rVV10": 5.91, "HSE06-D3(BJ)": 7.35}}, {"state": "the surface after the step", "is": "a minimum", "energy_eV": -4.81, "lengths_Å": {"Si49–O86": 1.67, "Si46–O87": 1.67, "O86–O87": 2.54, "Si49–Si46": 4.25}, "stiff_vibrations_per_cm": [2122, 2127, 3579, 3822, 3831], "bonded_neighbours_Å": {"Si46": "O87 1.67, Si39 2.34, Si37 2.34, Si28 2.34", "Si49": "O84 1.66, O86 1.67, Si56 2.38, Si58 2.38", "O86": "H88 0.96, Si49 1.67", "O87": "H89 0.97, Si46 1.67"}, "hirshfeld_charges_e": {"Si46": 0.15, "Si49": 0.31, "O86": -0.28, "O87": -0.26}, "gap_eV": {"r²SCAN+rVV10": 2.1, "HSE06-D3(BJ)": 2.53}, "band_edges_from_the_vacuum_eV": {"r²SCAN+rVV10": {"highest_filled": -5.16, "lowest_empty": -3.07}, "HSE06-D3(BJ)": {"highest_filled": -5.42, "lowest_empty": -2.88}}, "dipole_e_Å": 0.1}]}, "structures": {"about": "Positions in Å of the reacting groups and the atoms that hold them, with the vacuum along +z. The minima and saddles are r²SCAN+rVV10's. The slab is periodic in its plane, so two bonded atoms may be printed a cell apart.", "the surface before the step": "Si28 5.76 4.08 11.04; Si37 3.85 1.37 12.95; Si39 7.69 1.36 12.96; Si46 5.77 2.73 12.96; Si49 5.77 4.07 14.89; Si56 3.85 5.43 14.87; Si58 7.68 5.42 14.88; O84 5.84 3.13 16.26", "the surface after the step": "Si28 5.77 4.08 11.04; Si37 3.82 1.31 12.91; Si39 7.71 1.31 12.90; Si46 5.77 2.61 12.87; Si49 5.77 5.27 16.19; Si56 3.72 5.71 15.06; Si58 7.81 5.71 15.06; O84 5.78 6.16 17.59; O86 5.74 3.72 16.81; O87 5.77 3.50 14.28; H88 5.87 3.68 17.76; H89 5.78 2.98 15.11"}, "run_times": ["relaxations with the learned potential PET-MAD and D3(BJ) (85 atoms): 46 s on 8 vCPUs (AMD EPYC).", "search for the step's paths with the learned potential PET-MAD and D3(BJ), 2 runs (89 atoms): 1,681 to 5,182 s each on 16 vCPUs (AMD EPYC).", "starts for a second search with the learned potential PET-MAD and D3(BJ), 2 runs (89 atoms): 268 to 352 s each on 8 vCPUs (AMD EPYC).", "searches for saddles and their ends with a learned potential, and not DFT, 2 runs (89 atoms): 56 to 143 s each on one shared H100.", "search for the lowest product with the learned potential PET-MAD and D3(BJ) (89 atoms): 827 s on 16 vCPUs (AMD EPYC).", "single points of a molecule or a capped cluster in HSE06-D3(BJ), ωB97M-V, r²SCAN+rVV10, in a triple-zeta basis, in PySCF, 5 runs (4 to 25 atoms): 19 to 503 s each on 8 vCPUs (AMD EPYC, Intel Xeon).", "CCSD(T) of a molecule or a capped cluster in a triple-zeta basis, with MP2 in a quadruple-zeta one, in PySCF, 4 runs (21 to 25 atoms): 346 to 1,606 s each on 16 vCPUs (AMD EPYC, Intel Xeon).", "CCSD(T) of a molecule or a capped cluster in a triple-zeta basis, with MP2 in a quadruple-zeta one, in PySCF (4 atoms): 10 s on 8 vCPUs (AMD EPYC).", "search for open lines to the bond with the learned potential PET-MAD and D3(BJ) (89 atoms): 579 s on 16 vCPUs (AMD EPYC).", "search for an intact product with the learned potential PET-MAD and D3(BJ) (89 atoms): 481 s on 16 vCPUs (AMD EPYC)."]}